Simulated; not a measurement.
{"formula": "Zn2TiO4", "space_group": "P4_322", "property": "point defect", "of": {"defect": "F on O's site", "site": ["O", "8d", 0.0244, 0.2646, 0.2503]}, "method": {"name": "r²SCAN supercell at one k-point, searched from several starting structures in PBEsol, relaxed in VASP, given its energies by single points in our DFT code, corrected for its size, and set against HSE06's band edges", "program": "VASP 6.6.1 for the supercells' structures, with our DFT code for their energies, our DFT code for the band edges and the permittivity, and pydefect 0.10.1 for the correction", "known_error": "Twenty donors' levels were 0.15 eV from measured ones on average, but the seven deeper than 0.1 eV were 0.4 off and the worst 1.4; formation energies were 0.5 eV off for Schottky and Frenkel pairs, nearly all in halides, and a like calculation of neutral oxygen vacancies was 0.8 eV off. All those tests but the oxygen vacancies' had VASP's energies for the supercells, and not our DFT code's. The cells weren't relaxed again in our DFT code, which would usually change the energies only slightly. A capture's relaxation and emission peak are more sensitive to that."}, "notes": ["Charges from +1 to −1 were calculated, in a supercell of 112 atoms whose images lie 11.9 Å apart. There, at one mean-value k-point, away from Γ, VASP relaxed eleven defect structures with PBEsol, and then, with r²SCAN, the best at each charge that the defect held. A relaxation stops, often at its first step in the second functional, once it is predicted to gain under 4 meV more in the first or 8 meV in the second, and that gain is counted. One that runs out of steps may have up to 50 meV left. The size correction (after Kumagai and Oba) uses a static permittivity of 20 to 27 by axis. Of two sites it is on the one that is lowest at a charge of +1, by 0.05 eV in PBEsol. Its other charges were started only there, and on another site its levels may differ.", "Only the nearest neighbours are listed, so longer bonds may be left out. In such a compound of Ti, HSE06's gap may be too wide as well as too narrow, and the levels' depths err with it. The edges' error also passes into the formation energies of charged states, and of those with a shallow or localised carrier.", "The remaining notes are on the crystal's structure and ground state.", "The gap in r²SCAN is typically 20 to 30% too narrow, by our tests."], "caution": "Some of these results are doubtful; see the notes after them.", "structure": {"cell": {"a": 5.999, "c": 8.38}, "sites": [["Zn", "4a", 0, 0.2432, 0], ["Zn", "4c", 0.2534, 0.2534, 0.625], ["Ti", "4b", 0.5, 0.2376, 0], ["O", "8d", 0.0244, 0.2646, 0.2503], ["O", "8d", 0.265, 0.4844, 0.0168]], "relaxed_in": "r²SCAN", "starting_structure": "a measured one from the Crystallography Open Database"}, "values": {"host_band_gap_eV": 4.16, "stable_charges": [1, 0], "further_charges_may_be_stable": true, "transition_levels": [{"charges": "+1/0", "above_valence_band_eV": 3.57, "below_conduction_band_eV": 0.59, "kind": "electron localised at the defect"}], "formation_energy_with_fermi_level_at_valence_band_top_eV": {"+1": -2.96, "0": 0.61}, "formation_energy_with_fermi_level_in_mid_gap_eV": -0.88, "growth_for_these_energies": {"favours_the_defect": "most", "chemical_potentials_from_elements_at_0_K_eV": {"F": -3.89, "O": -3.27}, "in_equilibrium_with": ["the phases into which the crystal would decompose, in its place", "elemental Zn", "solid ZnO from the Materials Project", "solid ZnF₂ from the Materials Project"]}, "unpaired_electrons": {"+1": 0, "0": 1}, "capture_of_a_carrier": {"charge_before": 0, "captures": "hole", "zero_phonon_line_eV": 3.57, "relaxation_energy_eV": 0.83, "mean_phonon_energy_meV": 67, "huang_rhys_factor": 12.3, "classical_barrier_to_nonradiative_capture_eV": 2.28, "emission_peak_if_radiative_eV": 2.75, "emission_width_at_300_K_eV": 0.6}}, "ground_state": {"method": "r²SCAN", "program": "our DFT code", "energy_above_hull_meV_per_atom": 13, "magnetic_order": "none"}, "notes_on_the_results": {"notes": ["Aligned by the mean electrostatic potential, HSE06's valence-band top lies 0.85 eV below r²SCAN's, and its conduction-band bottom 0.54 eV above r²SCAN's, whose gap is 2.76 eV with the supercell's settings. Unless it is said below, a deep level stays put while those edges move, so its depth changes by that edge's shift.", "The formation energies and levels are from single points in our DFT code with r²SCAN, at the same k-point, on the structures that VASP relaxed: the perfect cell's and the defect's at a charge of +1, and also as the trapped electron distorts it. The elements' energies are our DFT code's too, as the chemical potentials are. The structures, the spins, the orbitals that decide which states count and the relaxation that follows a capture are VASP's. So are r²SCAN's own gap and band edges above, and the energy by which the perfect crystal traps a carrier, which therefore compares only roughly with the energies here.", "At the level (+1/0) the electron is localised on a single Ti (one with 1 F and 5 O neighbours). Its energy is taken from the orbital that it fills, in the distorted cell with that orbital empty, since r²SCAN would spread it out, and moves with the conduction-band bottom from r²SCAN to HSE06. It isn't known whether the defect can turn negative, since no starting structure put a second electron into the first one's distortion.", "At a charge of +1, it has 3 Zn at 2.08 to 2.26 Å and 1 Ti at 2.16 Å, where O had 1 Ti at 1.91 Å and 3 Zn at 1.97 to 2.11 Å. At a charge of 0 the defect has the localised electron. 60% of its orbital is on one Ti, with 22% on another Ti nearby. The first Ti's 5 bonds to O, of 1.86 to 2.00 Å, lengthen by between 0.01 and 0.10 Å, and its bond to F, of 2.16 Å, hardly changes.", "These energies put the crystal 13 meV per atom above its competing phases of other formulas, which is within the functional's error, so it is taken as level with them, which narrows the chemical potentials' range or fixes them.", "At a charge of 0 the defect can capture a hole from the valence-band top, which frees 3.57 eV. The atoms then move, by 1.8 amu^½ Å in mass-weighted distance, and give 0.83 eV to phonons, so the emission peaks at 2.75 eV. Of that relaxation, 0.28 eV is the correction for the cell's size, mostly for the ions' polarisation beyond it. The motion and its forces are only those within the cell. By the forces that set off that motion, the phonons' mean energy is 67 meV, and so the Huang–Rhys factor is 12. That makes the band 0.55 eV wide at half its height in the cold, and 0.60 eV at 300 K. The two states' parabolas cross 2.3 eV up, which is the classical barrier to capture without light. Any error in HSE06's gap passes into these energies. Stiff modes rule the phonons' mean energy, so the Huang–Rhys factor is a lower bound. The hole is taken from its band's edge, though by this method it first traps itself in this crystal, by 0.47 eV, which would lower the zero-phonon line by as much. In our tests in GaN, this method's emission peaks were 0.15 to 0.9 eV too low.", "At a charge of −1 the extra electrons spread widely from each of the search's usual starting structures that settled in PBEsol, whose conduction band lies too low. So four distorted starting structures were relaxed again at a k-point where that band lies 0.16 eV higher. None gave a settled structure with those electrons localised in the gap. A DX centre isn't ruled out.", "By this method an electron also traps itself in the perfect crystal, by 0.32 eV, so no more than the rest of its depth binds it to the defect.", "F₂ and O₂ are taken as no richer than at 1000 K and 1 bar, and all else is at 0 K. With the Fermi level less than 2.96 eV above the valence-band top its energy is below zero, so it would form until it had pushed the Fermi level back."]}, "run_times": {"this_property": ["Our DFT code, r²SCAN single point, 4 runs: from 11 s (28 atoms, 36 k-points) to 2.3 min (112 atoms, 1 k-point, charged cell) on 4 vCPUs, summing to 6.9 min.", "Our DFT code, HSE06 single point with band energies (28 atoms, 32 k-points, bands at 3 k-points): 2.1 min on 16 vCPUs (AMD EPYC).", "Our DFT code, r²SCAN single point with band energies, 2 runs (28 atoms, 64 k-points): 30 s (bands at 4 k-points) and 40 s (bands at 14 k-points) on 4 vCPUs.", "Our DFT code, r²SCAN DFPT Γ-point phonons, permittivity and Born charges with their ground state (28 atoms, 64 k-points, further k-points of its own for the field's response): 11 min on 4 vCPUs (Intel Xeon Platinum 8259CL).", "pydefect, finite-size charge corrections, 14 runs: 2 to 3 s each on 4 vCPUs, summing to 31 s.", "Its runs, timed or not, include those on the perfect crystal, and any on an element, but not those behind its hull of competing phases."]}}